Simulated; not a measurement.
{"material": "amorphous SrTiO₃", "defect": "Cl in place of O", "method": "These results are calculated by density functional theory, in the hybrid HSE06 unless a key names another functional. The film is modelled by 6 periodic cells, with no surface, which were chosen from 8 for a low energy and a wide gap. First the learned potential PET-MAD-S 1.6 quenched them from the melt at about 60 K/ps, with springs to keep hot anions from pairing. r²SCAN then aged each by keeping whichever of over 100 local disturbances lowered it, and r²SCAN+rVV10 relaxed it to zero stress. Plain r²SCAN then relaxed its atoms once more. Each site is a random O atom of a cell. The film only relaxes about the defect, and isn't melted or annealed with it, so an impurity that was there during growth may be bonded otherwise. Our plane-wave PAW DFT code relaxed each charge at fixed volume and spin, first in r²SCAN (500 eV) from distorted starts and from the neighbouring charges' structures, and then in HSE06 (450 eV) from the best of those, at Γ. Spin–orbit coupling and zero-point motion are left out. Charged cells have Kumagai and Oba's correction, and vertical levels that of Gake et al., both in our own code, with the film's dielectric constants from perturbation theory in r²SCAN, at Γ in one to three of its cells.", "known_error": "In our tests, mostly on vacancies, H and main-group guests in oxides and nitrides, a site's thermodynamic level in HSE06 moved by 0.05 eV in VASP at the same structures (root mean square), by 0.2 in a cell four times as large, and by 0.2 with 60% more starts, which moved a mean of six sites by 0.1. Most hardly moved, and a few by 1 eV or more. Those starts moved HSE06's vertical levels by 0.4 eV, and formation energies in both HSE06 and r²SCAN by 0.2, apart from two sites in Si₃N₄. Where we compared them, HSE06's gaps of such cells lay from about 1.5 eV under measured ones (SiO₂ and AlN) to about 1 over (Nb₂O₅), so whether a level near an edge is in a real film's gap isn't settled.", "check_against_measurements": "In HSE06, eleven vertical levels in amorphous oxides were 0.9 eV from measured absorption, photoemission and detrapping energies (root mean square), which misses our bar of 0.6, though an absorption also has the attraction that these leave out. The error in a change was 1.2 eV, against 2.1 for predicting none. HSE06's thermodynamic levels in two silicate glasses failed against redox potentials in melts: under 80% of pairs were in order, and changes were worse than predicting none. A melt compensates each charge and these cells don't, and the errors follow the defect's charge, by about 1 eV for each unit.", "definitions": "A level is the Fermi level at which two relaxed charges are equal in energy, whatever barrier lies between them. A vertical level keeps the atoms of its first charge, and has no attraction between electron and hole. Each method's edges are its own highest filled and lowest empty levels of the same cell with nothing added. They can be tail states, and they and the film's own traps can lie on the miscoordinated atoms that a fast quench leaves. U is the level at which a charge gains an electron less that at which it loses one. It is given only at sites where every carrier is on or beside the defect, so its mean needn't be the difference of the mean levels. A carrier counts as spread if under about half of it lies in a sphere of 15 atoms' volume. So small a cell can't hold a shallow, hydrogen-like state. A state with no unpaired electron is spin-restricted. Each method has its own state of each charge, which is the lowest that it found, except that one with a spread carrier has to be 0.7 eV lower to count, and one with a carrier trapped elsewhere 0.5 eV. Charges that weren't tried can be lower, as the film itself can trap further carriers. A bond is any contact within 0.45 Å of the covalent radii's sum that no third atom bridges at over 80°. Formation energies have the Fermi level at the method's own valence edge, and exchange atoms with Cl₂ molecules and O₂ molecules. They leave out what the glass itself gained, where undoing the defect shows a gain. An atom's spin or share is that in its Voronoi cell.", "charges_tried": ["+1", "0", "−1"], "site": "3 of 6", "place_angstrom": [3.58, 0.94, 7.33], "bonds_of_the_O_that_was_there_in_r2scan": "Ti at 1.93, Ti at 2.05, Sr at 2.50, Sr at 2.67, Sr at 2.82 Å", "the_host_cells_atoms_by_number_of_bonds_in_r2scan": {"O": {"3": 5, "4": 50, "5": 7, "6": 1}, "Sr": {"6": 7, "7": 8, "8": 5, "9": 1}, "Ti": {"4": 3, "5": 11, "6": 7}}, "structure_before_relaxing_made_from_the_r2scan_host": {"lattice_angstrom": [[11.276, 0.061, 0.362], [0.058, 11.04, -0.125], [0.376, -0.13, 12.025]], "positions_angstrom": {"O1": [2.14, 9.88, 2.9], "O2": [3.63, 4.56, 11.23], "O3": [3.22, 4.97, 8.41], "O4": [2.1, 11.0, 0.43], "O5": [11.29, 9.67, 11.74], "O6": [5.73, 1.64, 10.66], "O7": [7.1, 1.14, 0.83], "O8": [6.98, 6.11, 3.68], "O9": [2.59, 9.4, 5.46], "O10": [4.28, 10.55, 9.58], "O11": [4.63, 5.08, 3.17], "O12": [5.54, 3.71, 0.81], "O13": [1.53, 6.75, 10.02], "O14": [5.35, 9.68, 12.7], "O15": [8.97, 7.04, 8.96], "O16": [0.37, 9.31, 8.55], "O17": [8.07, 4.92, 1.52], "O18": [10.39, 0.98, 8.86], "O19": [9.94, 7.05, 2.75], "O20": [-0.15, 11.78, 5.2], "O21": [0.63, 2.52, 0.6], "O22": [6.67, 8.73, 8.62], "O23": [0.37, 2.01, 3.26], "O24": [2.42, 8.28, 0.55], "O25": [10.29, 5.78, 11.93], "O26": [4.2, 2.72, 5.02], "O27": [6.93, 2.51, 6.36], "O28": [7.71, 4.92, 7.4], "O29": [10.54, 0.25, 1.98], "O30": [6.43, 3.23, 3.22], "O31": [10.13, 1.13, 11.49], "O32": [0.64, 5.27, 1.4], "O33": [10.93, 3.56, 9.68], "O34": [10.04, 6.41, 5.45], "O35": [6.11, 11.62, 7.82], "O36": [1.06, 6.45, 7.1], "O37": [7.2, 9.19, 2.48], "O38": [3.29, 2.39, 9.82], "O39": [5.06, 2.98, 8.04], "O40": [6.09, 7.84, 5.69], "O41": [0.86, 4.46, 4.18], "O42": [8.44, 3.21, 11.34], "O43": [5.76, 6.49, 1.13], "O44": [10.09, 4.33, 3.09], "O45": [8.73, 1.11, 3.95], "O46": [5.36, 5.22, 5.94], "O47": [4.18, 8.35, 2.67], "O48": [6.08, 4.64, 9.6], "O49": [1.18, 0.4, 10.26], "O50": [10.3, 9.67, 4.11], "O51": [8.26, 2.51, 8.84], "O52": [4.23, 1.44, 2.59], "O53": [9.02, 9.31, 6.89], "O54": [5.28, 0.24, 5.3], "O55": [1.52, 2.73, 6.12], "O56": [1.11, 7.37, 3.73], "O57": [2.7, 3.57, 2.29], "O58": [9.91, 3.28, 6.23], "O59": [3.58, 7.83, 8.31], "O60": [3.52, 6.88, 4.87], "O61": [9.04, 9.82, 9.95], "O62": [7.53, 8.25, 11.92], "Sr63": [7.97, 4.18, 5.0], "Sr64": [3.69, 2.02, 12.33], "Sr65": [10.15, 5.21, 7.72], "Sr66": [8.67, 10.24, 0.58], "Sr67": [9.08, 2.47, 1.73], "Sr68": [6.44, 10.2, 10.55], "Sr69": [2.88, 4.71, 5.82], "Sr70": [5.87, 6.55, 7.92], "Sr71": [1.45, 1.84, 8.29], "Sr72": [8.78, 0.91, 6.92], "Sr73": [6.44, 11.49, 3.05], "Sr74": [0.22, 8.78, 1.76], "Sr75": [10.63, 7.65, 10.56], "Sr76": [1.16, 4.5, 11.0], "Sr77": [7.72, 5.71, 11.25], "Sr78": [2.66, 0.68, 4.68], "Sr79": [0.17, 8.72, 6.07], "Sr80": [8.3, 8.18, 4.55], "Sr81": [3.26, 5.99, 1.32], "Sr82": [2.47, 9.2, 10.27], "Sr83": [4.75, 9.56, 6.96], "Ti84": [6.33, 5.07, 2.27], "Ti85": [11.11, 6.03, 4.12], "Ti86": [11.38, 2.72, 5.44], "Ti87": [0.38, 0.63, 0.08], "Ti88": [5.36, 6.47, 4.74], "Ti89": [2.29, 6.6, 8.41], "Ti90": [4.55, 3.09, 3.28], "Ti91": [6.87, 2.4, 11.86], "Ti92": [0.91, 3.57, 2.28], "Ti93": [6.06, 8.39, 1.34], "Ti94": [9.81, 5.61, 1.68], "Ti95": [2.75, 8.32, 4.05], "Ti96": [10.36, 0.39, 3.93], "Ti97": [4.26, 4.02, 9.63], "Ti98": [9.67, 2.36, 10.08], "Ti99": [4.56, 1.1, 8.98], "Ti100": [6.92, 3.5, 8.09], "Ti101": [8.45, 8.73, 8.5], "Ti102": [3.23, 9.59, 1.41], "Ti103": [5.26, 1.64, 6.4], "Ti104": [10.87, 10.64, 9.9], "Cl105": [3.58, 0.94, 7.33]}}, "gap_in_hse06_ev": 4.63, "gap_in_r2scan_ev": 3.29, "levels": [{"charges": "+1/0", "above_valence_edge_in_hse06_ev": 4.09, "below_conduction_edge_in_hse06_ev": 0.54, "above_valence_edge_in_r2scan_ev": 3.14, "notes_on_hse06": ["Here the spin changes on the atoms beside the Cl, and hardly on the Cl itself."]}, {"charges": "0/−1", "above_valence_edge_in_hse06_ev": 3.75, "below_conduction_edge_in_hse06_ev": 0.88, "above_valence_edge_in_r2scan_ev": 3.36, "notes_on_hse06": ["Here a carrier lies mainly on the film's atoms beyond the defect's first neighbours at charge −1, in a trap that the film has anyway or that the defect made."]}, {"charges": "+1/−1", "above_valence_edge_in_hse06_ev": 3.92, "below_conduction_edge_in_hse06_ev": 0.71, "above_valence_edge_in_r2scan_ev": 3.25, "notes_on_hse06": ["Here a carrier lies mainly on the film's atoms beyond the defect's first neighbours at charge −1, in a trap that the film has anyway or that the defect made."]}], "vertical_levels": [{"from_charge": "0", "to_charge": "+1", "above_valence_edge_in_hse06_ev": 2.8, "below_conduction_edge_in_hse06_ev": 1.83}], "states_in_hse06": [{"charge": "+1", "unpaired_electrons": 0, "lowest_of_the_charges_tried_at_fermi_levels": "below 3.92 eV", "formation_energy_in_hse06_ev": -1.43, "formation_energy_in_r2scan_ev": -0.67, "correction_included_in_hse06_ev": 0.16, "bonds_of_the_added_Cl": "Ti at 2.63, Sr at 2.70, Sr at 2.83, Ti at 2.96, Sr at 2.96 Å", "unpaired_electrons_tried_in_either_method": [0], "starts": {"HSE06": 1, "r²SCAN": 6}, "largest_force_ev_per_angstrom": 0.035, "relaxed_positions_of_atoms_that_moved_over_0.15_angstrom": {"O3": [2.87, 4.77, 8.47], "O9": [2.63, 9.35, 5.31], "O10": [4.32, 10.56, 9.76], "O18": [10.37, 1.13, 8.88], "O25": [10.25, 5.92, 11.99], "O33": [10.71, 3.72, 9.8], "O35": [5.81, 11.56, 7.73], "O39": [4.93, 2.86, 7.98], "O47": [4.16, 8.26, 2.54], "O48": [5.97, 4.62, 9.5], "O51": [8.09, 2.45, 8.87], "O59": [3.66, 7.67, 8.29], "Sr70": [6.08, 6.59, 7.93], "Sr71": [1.29, 2.31, 8.51], "Sr76": [1.09, 4.67, 11.04], "Sr78": [2.65, 0.63, 4.47], "Sr79": [0.25, 8.89, 6.07], "Sr83": [4.83, 9.42, 6.82], "Ti99": [4.63, 1.08, 9.21], "Cl105": [2.85, 0.4, 7.41]}}, {"charge": "0", "unpaired_electrons": 1, "carriers": "on or beside the defect", "formation_energy_in_hse06_ev": 2.66, "formation_energy_in_r2scan_ev": 2.47, "bonds_of_the_added_Cl": "Ti at 2.56, Sr at 2.71, Sr at 2.83, Ti at 2.87, Sr at 2.92 Å", "atoms_with_most_spin": [{"atom": "Ti99", "spin": 0.84, "from_the_added_atom_angstrom": 2.6, "bonds": "O at 1.79, O at 2.03, O at 2.06, O at 2.06, O at 2.15, Cl at 2.56 Å"}], "other_minima": [{"uncorrected_energy_over_this_in_hse06_ev": -0.23, "unpaired_electrons": 1, "carriers": "some trapped elsewhere in the film"}], "unpaired_electrons_tried_in_either_method": [1], "starts": {"HSE06": 3, "r²SCAN": 10}, "largest_force_ev_per_angstrom": 0.016, "relaxed_positions_of_atoms_that_moved_over_0.15_angstrom": {"O2": [3.61, 4.83, 11.15], "O3": [2.87, 4.77, 8.44], "O6": [5.74, 1.57, 10.79], "O9": [2.6, 9.34, 5.32], "O13": [1.42, 6.82, 9.92], "O18": [10.38, 1.14, 8.88], "O33": [10.71, 3.72, 9.8], "O35": [5.93, 11.51, 7.66], "O38": [3.29, 2.5, 10.01], "O39": [4.93, 2.84, 8.0], "O47": [4.15, 8.27, 2.54], "O51": [8.1, 2.44, 8.88], "O55": [1.45, 2.83, 6.25], "O59": [3.65, 7.65, 8.26], "Sr70": [6.06, 6.57, 7.92], "Sr71": [1.32, 2.32, 8.54], "Sr76": [1.12, 4.68, 11.05], "Sr78": [2.7, 0.63, 4.45], "Sr79": [0.24, 8.87, 6.07], "Sr83": [4.84, 9.42, 6.86], "Ti99": [4.52, 1.1, 9.2], "Cl105": [2.88, 0.45, 7.35]}}, {"charge": "−1", "unpaired_electrons": 2, "carriers": "some trapped elsewhere in the film", "lowest_of_the_charges_tried_at_fermi_levels": "above 3.92 eV", "formation_energy_in_hse06_ev": 6.41, "formation_energy_in_r2scan_ev": 5.84, "correction_included_in_hse06_ev": 0.11, "bonds_of_the_added_Cl": "Ti at 2.62, Sr at 2.70, Sr at 2.83, Ti at 2.87, Sr at 2.93 Å", "atoms_with_most_spin": [{"atom": "Ti87", "spin": 0.86, "from_the_added_atom_angstrom": 5.2, "bonds": "O at 1.92, O at 1.97, O at 2.08, O at 2.12, O at 2.20, O at 2.21 Å"}, {"atom": "Ti85", "spin": 0.74, "from_the_added_atom_angstrom": 7.3, "bonds": "O at 1.80, O at 1.99, O at 2.04, O at 2.17, O at 2.19, O at 2.35 Å"}], "other_minima": [{"uncorrected_energy_over_this_in_hse06_ev": 0.81, "unpaired_electrons": 0}], "unpaired_electrons_tried_in_either_method": [0, 2], "starts": {"HSE06": 2, "r²SCAN": 15}, "largest_force_ev_per_angstrom": 0.024, "relaxed_positions_of_atoms_that_moved_over_0.15_angstrom": {"O1": [2.24, 9.84, 2.77], "O3": [2.88, 4.76, 8.47], "O4": [2.25, 10.94, 0.33], "O6": [5.8, 1.48, 10.68], "O9": [2.6, 9.38, 5.3], "O15": [8.95, 7.14, 8.79], "O19": [9.84, 7.19, 2.64], "O21": [0.63, 2.66, 0.64], "O22": [6.72, 8.83, 8.51], "O33": [10.71, 3.7, 9.8], "O34": [9.93, 6.36, 5.34], "O35": [5.84, 11.56, 7.71], "O39": [4.95, 2.85, 7.99], "O40": [6.24, 7.76, 5.71], "O47": [4.23, 8.24, 2.55], "O48": [5.97, 4.61, 9.5], "O51": [8.09, 2.43, 8.85], "O53": [9.06, 9.46, 6.82], "O55": [1.46, 2.86, 6.28], "O56": [1.26, 7.35, 3.61], "O59": [3.67, 7.65, 8.31], "O60": [3.66, 6.97, 4.93], "Sr65": [10.16, 5.34, 7.57], "Sr68": [6.48, 10.02, 10.59], "Sr70": [6.11, 6.58, 7.93], "Sr71": [1.29, 2.29, 8.53], "Sr72": [8.92, 0.99, 6.86], "Sr76": [1.07, 4.66, 11.11], "Sr78": [2.63, 0.63, 4.44], "Sr79": [0.26, 8.85, 6.0], "Sr83": [4.8, 9.4, 6.81], "Ti99": [4.66, 1.05, 9.2], "Ti101": [8.49, 8.85, 8.4], "Ti102": [3.22, 9.6, 1.22], "Cl105": [2.89, 0.46, 7.36]}}]}